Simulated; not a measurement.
{"formula": "Zn2SeS", "space_group": "R3m", "property": "Bader charges", "method": {"name": "r²SCAN, with Bader's analysis of the density", "program": "our DFT code", "known_error": "In our tests on over 100 crystals, our DFT code's and VASP's mean charges of an element differed by 0.01 e in the median, and by about 0.3 e at most, in perchlorates, where our DFT code's match a calculation with all the electrons."}, "notes": ["Sites are numbered by element in the order of the structure's list, and are given only where an element's atoms differ by 0.05 e or more.", "A Bader charge is not an oxidation state: in a salt it's usually smaller, and in an alloy it also counts how the atoms share the space.", "Our own script averages the atoms' charges, and gives any maximum of the density on a bond between two like atoms of a non-metal or metalloid to those atoms.", "The remaining notes are on the crystal's structure and ground state.", "The gap in r²SCAN is typically 20 to 30% too narrow, by our tests."], "structure": {"cell": {"a": 3.908, "c": 19.163}, "sites": [["Zn", "3a", 0, 0, 0], ["Zn", "3a", 0, 0, 0.4926], ["Se", "3a", 0, 0, 0.6207], ["S", "3a", 0, 0, 0.1216]], "relaxed_in": "r²SCAN", "starting_structure": "a calculated one from the Materials Project"}, "values": {"mean_charges_e": {"Zn": 0.9, "Se": -0.84, "S": -0.96}, "charges_of_unlike_sites_e": {"Zn1": 0.86, "Zn2": 0.94}, "mean_basin_volumes_Å3": {"Zn": 13.9, "Se": 29.7, "S": 27.1}}, "ground_state": {"method": "r²SCAN", "program": "our DFT code", "energy_above_hull_meV_per_atom": 13, "magnetic_order": "none"}, "run_times": {"this_property": ["Our DFT code, r²SCAN single point with Bader charges (4 atoms, 500 k-points): 5 s on 4 vCPUs (AMD EPYC)."]}}